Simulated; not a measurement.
{"formula": "HfZrGe2O8", "space_group": "I-4m2", "property": "barrier to an ion's migration", "of": {"ion": "Zr", "charge": 4, "mechanism": "vacancy", "path": "the easiest"}, "method": {"name": "a search for hops in the learned potential PET-MAD, which gave no path to be calculated in r²SCAN", "program": "UPET 0.3.1 and ASE 3.30", "known_error": "Ions with a charge of over 2, whose supercells err more, weren't tested against measurements, but plain r²SCAN missed 15 measured barriers of other vacancies by 0.12 eV on average."}, "notes": ["The search ran in the learned potential PET-MAD, in a supercell of 48 atoms that repeats every 9.2 Å, with the crystal's lattice held. The potential has no notion of charge.", "Every barrier, place, length and energy here, but the perfect crystal's, comes from structures that the learned potential relaxed and DFT didn't.", "Within one search, any second potential only recalculates the energies, with no atom moved, and its figures aren't given here.", "The values leave out spin–orbit coupling.", "The remaining notes are on the crystal's structure and ground state.", "The gap in r²SCAN is typically 20 to 30% too narrow, by our tests."], "structure": {"cell": {"a": 6.692, "c": 6.266}, "sites": [["Hf", "2a", 0, 0, 0], ["Zr", "2c", 0, 0.5, 0.25], ["Ge", "2b", 0, 0, 0.5], ["Ge", "2d", 0, 0.5, 0.75], ["O", "8i", 0.1867, 0, 0.6937], ["O", "8i", 0.3117, 0, 0.0579]], "relaxed_in": "r²SCAN", "starting_structure": "a calculated one from the Alexandria database"}, "values": {"barrier_eV": null}, "ground_state": {"method": "r²SCAN", "program": "dft", "energy_above_hull_meV_per_atom": 21, "magnetic_order": "none"}, "notes_on_the_results": {"notes": ["No barrier is given, since the search in the learned potential found no path through the crystal among the hops of up to 6.7 Å that it screened. It dropped 2 of those, for lying over about 5 eV halfway or for sliding to another resting place. Longer hops weren't tried."]}, "run_times": {"this_property": ["The learned potential PET-MAD, relaxations and nudged elastic bands for a vacancy's hops, then single points of the smaller cell in PET-OMat (47 atoms, minima and saddles relaxed again with 287 atoms): 56 s on 16 vCPUs (AMD EPYC)."]}}